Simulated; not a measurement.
{"formula": "SrCaZnP2", "space_group": "Cmc2_1", "property": "Bader charges", "method": {"name": "r²SCAN, with Bader's analysis of the density", "program": "our DFT code", "known_error": "In our tests on over 100 crystals, our DFT code's and VASP's mean charges of an element differed by 0.01 e in the median, and by about 0.3 e at most, in perchlorates, where our DFT code's match a calculation with all the electrons."}, "notes": ["Sites are numbered by element in the order of the structure's list, and are given only where an element's atoms differ by 0.05 e or more.", "A Bader charge is not an oxidation state: in a salt it's usually smaller, and in an alloy it also counts how the atoms share the space.", "Our own script averages the atoms' charges, and gives any maximum of the density on a bond between two like atoms of a non-metal or metalloid to those atoms."], "structure": {"cell": {"a": 4.075, "b": 16.369, "c": 7.348}, "sites": [["Sr", "4a", 0, 0.0315, 0], ["Ca", "4a", 0, 0.2065, 0.33], ["Zn", "4a", 0, 0.3789, 0.1061], ["P", "4a", 0, 0.171, 0.7285], ["P", "4a", 0, 0.4235, 0.7988]], "relaxed_in": "r²SCAN", "starting_structure": "a calculated one, made by putting other elements into a structure from the Materials Project or the Crystallography Open Database and relaxing it with the learned potential PET-OMat"}, "values": {"mean_charges_e": {"Sr": 1.42, "Ca": 1.46, "Zn": 0.39, "P": -1.64}, "charges_of_unlike_sites_e": {"P1": -1.56, "P2": -1.72}, "mean_basin_volumes_Å3": {"Sr": 19.4, "Ca": 15.0, "Zn": 16.7, "P": 35.7}}, "ground_state": {"method": "r²SCAN", "program": "our DFT code", "energy_above_hull_meV_per_atom": 62, "magnetic_order": "none"}, "notes_on_the_results": {"notes": ["The remaining notes are on the crystal's structure and ground state.", "The crystal lies 62 meV per atom above another structure of this formula, one from OQMD in space group Cmc2_1 too but with its atoms arranged differently.", "At its size, the gap in r²SCAN is typically 20 to 40% too narrow, by our tests, and can be under half the real one."]}, "run_times": {"this_property": ["Our DFT code, r²SCAN single point with Bader charges (10 atoms, 162 k-points): 26 s on 4 vCPUs (AMD EPYC)."]}}